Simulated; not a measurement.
{"formula": "Ba2MgGe2O7", "space_group": "P-42_1m", "property": "Seebeck coefficient against doping and temperature", "of": {"carriers": "holes"}, "method": {"name": "Boltzmann equation at a constant relaxation time, on r²SCAN's bands with spin–orbit coupling", "program": "The DFT code and BoltzTraP2 26.3.1", "known_error": "In our only tests with gaps over 1 eV in r²SCAN, on three oxides and TiCoSb, whose gaps reach 2.2 eV, it fell short of all 14 measured coefficients, typically by a third. Our checks add no k-points between the lines that a note describes, so a value can occasionally be off by several times what they show, above all where many bands cross near an edge, as in a supercell."}, "notes": ["Each mass is that of one parabolic band with as many holes and the same conductivity or Seebeck coefficient.", "The values without an axis are for grains of all orientations side by side.", "While one sign of carrier conducts, the coefficient depends on how the relaxation time changes with energy, and not on its length. The second set of values has scattering in proportion to the density of states, which in doped crystals missed measurements by more, nearly always falling short, and sometimes had the wrong sign.", "Doping only moves the Fermi level in the static crystal's bands, which is crude at 10²¹ per cm³. Phonon drag and polarons are left out, and whether the crystal can be so doped or so heated isn't calculated.", "The remaining notes are on the crystal's structure and ground state.", "The gap in r²SCAN is typically 20 to 30% too narrow, by our tests."], "caution": "Some of these results are doubtful; see the notes after them.", "values": {"net_doping_per_cm3": [1e+18, 1e+19, 1e+20, 1e+21], "seebeck_coefficient_microvolt_per_K": {"300 K": [791, 593, 394, 195], "600 K": [846, 648, 449, 251], "900 K": [884, 686, 488, 290]}, "seebeck_coefficient_with_scattering_by_density_of_states_microvolt_per_K": {"300 K": [774, 576, 377, 177], "600 K": [828, 629, 431, 232], "900 K": [870, 672, 474, 276]}, "seebeck_coefficient_by_axis_microvolt_per_K": {"a": {"300 K": [788, 590, 392, 198], "600 K": [870, 672, 474, 278], "900 K": [912, 713, 515, 318]}, "c": {"300 K": [793, 594, 396, 193], "600 K": [828, 630, 431, 231], "900 K": [860, 661, 463, 264]}}, "conductivity_over_relaxation_time_1e18_per_ohm_m_s": {"300 K": [0.0023, 0.023, 0.22, 2.1], "600 K": [0.0015, 0.015, 0.14, 1.4], "900 K": [0.0011, 0.011, 0.1, 1.0]}, "conductivity_over_relaxation_time_by_axis_1e18_per_ohm_m_s": {"a": {"300 K": [0.0013, 0.013, 0.13, 1.2], "600 K": [0.00091, 0.0091, 0.091, 0.88], "900 K": [0.00075, 0.0075, 0.075, 0.74]}, "c": {"300 K": [0.0042, 0.042, 0.42, 4.0], "600 K": [0.0025, 0.025, 0.25, 2.4], "900 K": [0.0017, 0.017, 0.16, 1.6]}}, "fermi_level_below_the_valence_band_top_eV": {"300 K": [-0.19, -0.13, -0.07, 0.0], "600 K": [-0.43, -0.31, -0.19, -0.06], "900 K": [-0.68, -0.5, -0.32, -0.14]}, "conductivity_mass_in_electron_masses": {"300 K": [12, 12, 13, 13], "600 K": [19, 19, 20, 21], "900 K": [27, 27, 27, 28]}, "seebeck_mass_in_electron_masses": {"300 K": [10, 10, 9.9, 9.2], "600 K": [7.7, 7.7, 7.6, 7.4], "900 K": [6.9, 6.9, 6.9, 6.7]}, "highest_power_factor_over_relaxation_time_1e10_W_per_m_K2_s": {"300 K": 8.0, "600 K": 8.6, "900 K": 8.5}, "doping_at_that_power_factor_per_cm3": {"300 K": 1e+21, "600 K": 1e+21, "900 K": 1e+21}, "seebeck_coefficient_at_that_power_factor_microvolt_per_K": {"300 K": 195, "600 K": 251, "900 K": 290}, "gap_of_these_bands_eV": 4.4}, "structure": {"cell": {"a": 8.388, "c": 5.562}, "sites": [["Ba", "4e", 0.1651, 0.6651, 0.4911], ["Mg", "2a", 0, 0, 0], ["Ge", "4e", 0.3589, 0.8589, 0.0421], ["O", "2c", 0, 0.5, 0.8394], ["O", "4e", 0.3612, 0.8612, 0.7315], ["O", "8f", 0.0792, 0.1829, 0.8142]], "relaxed_in": "r²SCAN", "starting_structure": "a calculated one from the Materials Project"}, "ground_state": {"method": "r²SCAN", "program": "dft", "energy_above_hull_meV_per_atom": 0, "magnetic_order": "none"}, "notes_on_the_results": {"notes": ["The holes are so heavy that they may hop rather than move in bands, which the calculation assumes.", "The bands have a gap of 4.40 eV, against a gap of 4.41 eV without spin–orbit coupling.", "Within 0.3 eV of their top, the valence bands have maxima at A (one valley, shared by 2 bands), at Z (one valley, 0.03 eV lower), at Z (one valley, 0.06 eV lower), at R (2 valleys, in one spin–orbit branch, 0.13 eV lower) and further off at other points. Valleys with a barrier of under 15 meV between them count as one. Where the coupling parts the spins, a valley that is named for a point may lie beside it. Where two bands cross, the interpolation can make the crossing look like a valley.", "The sums count the calculated bands' states within 1.2 eV of the band edges, with BoltzTraP2's limit on the Fermi function's argument (fd._FD_XMAX) set to 60. For the second set, our script finds the mean squared velocity at each energy in bins of 0.005 meV, on up to eight randomly shifted k-meshes.", "BoltzTraP2 interpolated the bands from 229 k-points that symmetry leaves distinct, and misses further points near the edges by about 2 meV. The crystal's lattice planes lie up to 8.4 Å apart, so each k-point near a band edge was put on a line of 20 across the zone, at right angles to those planes. As a check, the sums were repeated with lines of half as many, with other random shifts. That changes the given tables of Seebeck coefficients and conductivities by 2% or less, with a coefficient's size taken as at least 86 μV/K and at most 500.", "The highest power factor is sought among the dopings of 10¹⁷ to 10²¹ per cm³ that give the coefficient the carriers' own sign, and leave the Fermi level within 0.5 eV of the gap. At 300, 600 and 900 K it is still rising at one of those limits."]}, "run_times": {"this_property": ["r²SCAN+SOC single point with band energies, 3 runs (24 atoms, 24 k-points): from 24 s (bands at 5 k-points) to 73 s (bands at 57 k-points) on 16 vCPUs, summing to 2.2 min.", "r²SCAN+SOC single point with band energies (24 atoms, 24 k-points, bands at 189 k-points): 3.9 min on 16 vCPUs (Intel Xeon).", "BoltzTraP2, band interpolation and Boltzmann transport, 2 runs (24 atoms, 46 bands): 54 s (229 irreducible k-points) and 59 s (125 irreducible k-points) on 4 vCPUs (AMD EPYC).", "BoltzTraP2, band interpolation and search for valleys (24 atoms, 46 bands, 46 irreducible k-points): 4 s on 4 vCPUs (AMD EPYC).", "Together these used 1.7 vCPU-hours."]}}